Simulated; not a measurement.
{"property": "capture of carriers at a defect's level", "host": "α-Al₂O₃", "formula": "Al2O3", "space_group": "R-3c", "defect": "Ga on a site of Al next to an interstitial Cu", "symbol": "Ga_Al–Cu_i", "level": "(+1/0)", "method": "Every value is calculated by DFT, and not measured, in our plane-wave PAW DFT code. Each is under its method's name: the screened hybrid HSE06; DD-r²SCAN, which is r²SCAN with a share of 1/ε∞ = 0.322 of unscreened exact exchange; the middle-range hybrid HISS; or plain r²SCAN, whose gap is too narrow. The cell has 190 sites, on r²SCAN's lattice, with one mean-value k-point and smooth cutoffs centred on 510 eV (HSE06 and HISS) and 540 eV (DD-r²SCAN and r²SCAN). Each charge's start came from a search of many sites, shapes and spins in r²SCAN and HSE06, on an earlier build. HSE06 relaxed those starts. To find two states that a downhill path joins, one charge's structure is then given the other charge and relaxed. Each method relaxed both states at those spins, and followed each along the line through the minima, with closed shells kept unpolarised. Lower electronic states were searched for at both minima's structures, and not at the other points. The points take a looser SCF tolerance than the default, which moved a test's energy by under 0.2 meV. Where the carrier leaves its orbital on the defect, the difference of the two curves is extended as a straight line. Levels have Kumagai and Oba's correction (Phys. Rev. B 89, 195205), and count from that method's own band edges. The ions beyond the cell are added, as a second vibration that a point charge displaces, to the relaxation energies, Huang–Rhys factors, light, barriers and cross-sections. Cross-sections follow Alkauskas, Yan and Van de Walle (Phys. Rev. B 90, 075202), on each method's anharmonic curves. All take HSE06's electron–phonon coupling with the bands within 26 meV of the edge, uncorrected for the cell's charge, and a point charge's Sommerfeld factor at HSE06's harmonic mean mass. That analysis is by our own code. There is no spin–orbit coupling, dispersion term, vibrational entropy or narrowing of the gap by vibrations.", "lab_check": {"result": "This kind missed most of the marks that were set before it was compared with measurements. Only its levels passed. The figures are HSE06's, mostly for Si, Ge and GaN, and no gate oxide or silicon nitride was checked.", "levels": "Passed in HSE06 and DD-r²SCAN, and missed in the other two. 55 of 57 were found, and missed by 0.13 eV on average (10% of the gap), and by up to 0.67. DD-r²SCAN's missed by 0.13, HISS's by 0.18 and r²SCAN's by 0.28. Differences within a host missed by 0.14 eV, which is 90% of their mean size, though those over 0.2 eV had the right sign in 93% of pairs. The only three in oxides (Ga₂O₃ and ZnO) were all about 0.4 eV too shallow (34 to 71% of their depth). HSE06's gaps of GaN and AlN are 8% too narrow, and the other hybrids' 5 to 16% too wide. Oxides' gaps may be further off.", "relaxation_energies": "Missed. 20 were too large by 0.17 eV on average (53% of the measured mean), as an offset and not a factor, and the other hybrids' were larger still. In GaN about 0.07 eV of that comes from how the measured ones are defined. Changes within a host were good to 28%, and those over 0.1 eV had the right sign in 96% of pairs. Ten phonon energies were 37% too low, largely as they leave out the ions beyond the cell.", "light": "Missed. All 16 energies were too low, by 0.45 eV on average (17%; DD-r²SCAN's missed by 12% and HISS's by 11%) and by up to 1.3 in ZnO, though changes over 0.2 eV within a host all had the right sign. Ten widths in GaN were within 11% on average, but their order was unreliable.", "cross_sections": "Missed badly. 30 of 44 got a value. The 16 that release under three times their relaxation energy were off by a median factor of 10, and by up to 10⁵. The other 14 were off by a median factor of about 6,000, and by up to 10¹⁰ or more, nearly all too low, as were all 7 at attractive centres.", "barriers": "Missed. The cross-sections' own had a value for only 11, which missed by 0.02 eV on average, or as much as their size. Of the 16 classical barriers on the curves, 8 were under 0.1 eV, and the rest were 0.12 to 2.3 eV. So a high barrier or a small cross-section here doesn't show that the real capture is slow."}, "known_error": "A random sample, of 69 levels of 25 defects, was repeated in HSE06 in a cell about twice as large, at one k-point. In gaps over 2 eV the levels moved by 0.3% of the gap on average, the relaxation energies by 1.5% of their mean and the barriers by 5% of theirs. In narrower gaps those were 1.3%, 7% and 27%, the last mostly in a few cases. Cross-sections typically moved under twofold, but at worst by over 10⁵ (in Ge). By the later, fuller set of those repeats, about one in nine distances between the minima, and one in seven Huang–Rhys factors, moved by 10% or more. Searching 26 crossings in all coordinates changed their barriers by about 20% of their mean, and lowered 5 by over 0.1 eV. In a small cell, VASP's HSE06 repeated 172 sums of the two relaxation energies to 0.3% of their mean in the wider gaps, and to 0.5% in the narrower. In one more it ended in another electronic state, and was 55% higher. A barrier that rests on an extended curve is rough. Searching 61 defects again, with three times the random moves, found a lower state at 7 of their 183 stable charges (4%).", "definitions": "Q is the mass-weighted distance along the straight line from the higher charge's minimum (x = 0) to the lower's (x = 1). A charge's relaxation energy is its energy at the other's structure above its own minimum. Its phonon energy is from the cell's curvature along Q about that minimum, and its Huang–Rhys factor counts the phonons in its relaxation. A barrier on the curves is the least classical energy at which the two states meet, with the carrier at its band's edge. Tunnelling or a crossing off the line can make a real activation energy far lower, and a repulsive centre's field adds to it. Marcus's is (released − λ)²/4λ, for the mean relaxation energy λ, where the two are within twofold. A capture is inverted if it releases more than the final charge's relaxation energy. Light's energies are vertical ones, between the level and that band's edge. They're given where they lie in the gap and both charges keep the carrier on the defect, and don't show that it glows. A width is at half height, for a Gaussian. It takes one vibration along the line for all those in the cell, and so is narrower than they would give wherever soft and stiff ones both take part. A cross-section is for direct capture by many phonons alone, into one final structure, and is the coefficient over √(3kT/m), with the density-of-states mass. It leaves out capture through excited or hydrogen-like states, other vibrations, Auger capture and light, so a real one can be far larger. The carrier is taken to be in its band, though many oxides trap holes by themselves. A host's atom between the sites, with an empty site beside it, has sometimes just swung aside by about 1 Å, with its bonds whole. A small v is a vacancy.", "notes_with_values_in_HSE06_unless_they_name_another_method": ["Some of these results are doubtful; see the notes after them."], "band_gap_eV": {"HSE06": 8.11, "DD-r²SCAN": 10.15, "HISS": 9.45, "r²SCAN": 7.15}, "level_above_valence_band_eV": {"HSE06": 6.44, "DD-r²SCAN": 7.61, "HISS": 7.18, "r²SCAN": 5.59}, "distance_between_the_minima_u½Å": {"HSE06": 2.19, "DD-r²SCAN": 2.4, "HISS": 2.39, "r²SCAN": 2.07}, "longest_move_of_an_atom_Å": {"HSE06": 0.21, "DD-r²SCAN": 0.23, "HISS": 0.23, "r²SCAN": 0.2}, "part_of_each_relaxation_energy_from_ions_beyond_the_cell_eV": 0.39, "states": [{"charge": 1, "net_spin_μB": 0, "structure_in_HSE06": "One Cu lies between the sites, with 6 O at 2.07 to 2.08 Å, 1 Ga at 2.15 Å and 1 Al at 2.21 Å. One Ga lies on a 6-fold site of Al, with 6 O at 1.90 to 2.06 Å and 1 Cu at 2.15 Å. Those two atoms are 2.15 Å apart.", "relaxation_energy_eV": {"HSE06": 1.65, "DD-r²SCAN": 1.8, "HISS": 1.81, "r²SCAN": 1.56}, "phonon_energy_meV": {"HSE06": 49, "DD-r²SCAN": 48, "HISS": 48, "r²SCAN": 49}, "Huang_Rhys_factor": {"HSE06": 29.0, "DD-r²SCAN": 33.0, "HISS": 33.0, "r²SCAN": 27.0}}, {"charge": 0, "net_spin_μB": 1, "structure_in_HSE06": "One Cu lies between the sites, with 1 Ga at 2.10 Å, 6 O at 2.12 to 2.16 Å and 1 Al at 2.28 Å. One Ga lies 0.33 Å from a 6-fold site of Al, with 6 O at 1.92 to 2.30 Å, 1 Cu at 2.10 Å and 1 Al at 2.49 Å. Those two atoms are 2.10 Å apart.", "relaxation_is_a_rough_one_from_an_extended_curve_in": "HSE06 and r²SCAN", "relaxation_energy_eV": {"HSE06": 1.75, "DD-r²SCAN": 2.03, "HISS": 2.06, "r²SCAN": 1.61}, "phonon_energy_meV": {"HSE06": 50, "DD-r²SCAN": 50, "HISS": 50, "r²SCAN": 51}, "Huang_Rhys_factor": {"HSE06": 31.0, "DD-r²SCAN": 37.0, "HISS": 37.0, "r²SCAN": 27.0}}], "electron_capture": {"reaction": "Ga_Al–Cu_i(+1) + e⁻ → Ga_Al–Cu_i(0)", "centre": "attractive", "energy_released_eV": {"HSE06": 1.68, "DD-r²SCAN": 2.54, "HISS": 2.26, "r²SCAN": 1.56}, "barrier_rests_on_an_extended_curve_in": "HSE06, DD-r²SCAN, HISS and r²SCAN", "barrier_on_the_curves_eV": {"HSE06": 0.0, "DD-r²SCAN": 0.04, "HISS": 0.01, "r²SCAN": 0.0}, "Marcus's_barrier_eV": {"HSE06": 0.0, "DD-r²SCAN": 0.05, "HISS": 0.01, "r²SCAN": 0.0}, "emitted_light_eV": {"DD-r²SCAN": 0.52, "HISS": 0.2}, "absorbed_light_that_frees_the_carrier_eV": {"HSE06": 3.33, "DD-r²SCAN": 4.35, "HISS": 4.07, "r²SCAN": 3.12}, "doubts_on_the_cross_section": "A value over 1.1e-13 cm² passes what s-wave scattering allows at 300 K, so it only shows that the capture is very fast.", "direct_multiphonon_cross_section_at_300_K_cm²": {"HSE06": 1.3e-12, "DD-r²SCAN": 6.6e-13, "HISS": 1.4e-12, "r²SCAN": 1.2e-12}, "its_range_among_the_hybrids_in_decades": 0.3, "in_HSE06": {"coupling_eV_per_u½Å": 0.17, "coupling_taken_at": "Ga_Al–Cu_i(0)", "Sommerfeld_factor_at_300_K": 10.0, "coefficient_at_300_K_cm³_per_s": 2.4e-05, "cross_section_cm²": {"150 K": 2.8e-12, "450 K": 7.7e-13}, "its_activation_energy_near_300_K_eV": -0.03}}, "hole_capture": {"reaction": "Ga_Al–Cu_i(0) + h⁺ → Ga_Al–Cu_i(+1)", "centre": "neutral", "energy_released_eV": {"HSE06": 6.44, "DD-r²SCAN": 7.61, "HISS": 7.18, "r²SCAN": 5.59}, "barrier_on_the_curves_eV": {"HSE06": "over 2.5", "DD-r²SCAN": "over 2.5", "HISS": "over 2.5", "r²SCAN": "over 2.5"}, "Marcus's_barrier_eV": {"HSE06": "over 2.5", "DD-r²SCAN": "over 2.5", "HISS": "over 2.5", "r²SCAN": "over 2.5"}, "emitted_light_eV": {"HSE06": 4.78, "DD-r²SCAN": 5.8, "HISS": 5.38, "r²SCAN": 4.03}, "its_width_at_0_K_eV": {"HSE06": 0.73, "DD-r²SCAN": 0.74, "HISS": 0.74, "r²SCAN": 0.72}, "absorbed_light_that_frees_the_carrier_eV": {"DD-r²SCAN": 9.63, "HISS": 9.24}, "doubts_on_the_cross_section": "In HSE06 the capture releases over three times its relaxation energy, where one vibration gives far too little, and other routes usually take over.", "direct_multiphonon_cross_section_at_300_K_cm²": {"HSE06": "under 1e-24", "DD-r²SCAN": "under 1e-24", "HISS": "under 1e-24", "r²SCAN": "under 1e-24"}, "in_HSE06": {"coupling_eV_per_u½Å": 0.029, "coupling_taken_at": "Ga_Al–Cu_i(0)", "Sommerfeld_factor_at_300_K": 1.0}}, "agreement_between_methods": {"the_level_lies": {"in the gap's upper half": "HSE06, DD-r²SCAN, HISS and r²SCAN"}, "the_lower_barrier_on_the_curves_is": {"the electron's": "HSE06, DD-r²SCAN, HISS and r²SCAN"}, "the_electron's_capture_is": {"not inverted": "HSE06 and r²SCAN", "inverted": "DD-r²SCAN and HISS"}, "the_hole's_capture_is": {"inverted": "HSE06, DD-r²SCAN, HISS and r²SCAN"}, "range_of_λ_among_the_hybrids_as_percent_of_its_mean": 12}, "atoms_in_HSE06": {"orbital_that_takes_the_carrier": "By Löwdin's projections at x = 0.5 and one k-point, which can make like atoms differ, it has 41% on Ga1 (mostly s), 9% on O6 (mostly p), 9% on O4 (mostly p), 9% on O5 (mostly p) and 8% on Cu1 (mostly d), and 2% on the half of the atoms that is furthest from the defect.", "bonds_and_near_distances_that_change_most_Å_from_+1_to_0": ["O4–Ga1 2.061 → 2.303", "O5–Ga1 2.061 → 2.303", "O6–Ga1 2.061 → 2.302", "O5–Al2 2.002 → 1.872", "O4–Al4 2.002 → 1.872", "Al3–O6 2.002 → 1.872"], "columns": "atom | place at x = 0, in Å from the defect's middle | move to x = 1, in Å | moments at x = 0 and 1, in μB | Bader charges likewise", "nearest_atoms": ["Cu1 | 0.00 0.00 1.07 | 0.00 0.00 -0.12 | 0.00 0.17 | 0.60 0.51", "Ga1 | 0.00 0.00 -1.07 | 0.00 0.00 -0.07 | 0.00 0.30 | 1.96 1.46", "O1 | 0.72 1.32 -2.24 | -0.01 0.03 -0.06 | 0.00 0.03 | -1.62 -1.63", "O2 | -1.51 -0.04 -2.24 | -0.03 -0.02 -0.06 | 0.00 0.03 | -1.62 -1.63", "O3 | 0.79 -1.28 -2.24 | 0.03 -0.01 -0.06 | 0.00 0.03 | -1.62 -1.63", "O4 | -0.80 1.57 -0.01 | -0.07 0.19 0.07 | 0.00 0.11 | -1.59 -1.65", "O5 | 1.76 -0.09 -0.01 | 0.20 -0.03 0.07 | 0.00 0.11 | -1.59 -1.65", "O6 | -0.96 -1.48 -0.01 | -0.12 -0.16 0.07 | 0.00 0.11 | -1.59 -1.65", "O7 | 0.78 -1.51 2.25 | -0.01 0.01 -0.01 | 0.00 0.00 | -1.68 -1.69", "O8 | 0.92 1.43 2.25 | 0.00 -0.02 -0.01 | 0.00 0.00 | -1.68 -1.69", "O9 | -1.70 0.08 2.25 | 0.01 0.01 -0.01 | 0.00 0.00 | -1.68 -1.69", "Al1 | 0.00 0.00 3.28 | 0.00 0.00 -0.06 | 0.00 0.00 | 2.57 2.57", "Al2 | 2.43 -1.39 1.35 | 0.02 0.02 0.00 | 0.00 0.00 | 2.59 2.59", "Al3 | -2.42 -1.41 1.35 | 0.01 -0.03 0.00 | 0.00 0.00 | 2.59 2.59", "Al4 | -0.01 2.81 1.35 | -0.03 0.01 0.00 | 0.00 0.00 | 2.59 2.59"]}, "curves_in_HSE06": {"columns": "x | Q in u½Å | the cell's energy in eV above its own minimum, of Ga_Al–Cu_i(+1) | of Ga_Al–Cu_i(0). Brackets mark a point that the curve leaves out, as one charge's electrons are changing their state there or before it, and a dash one that wasn't obtained.", "points": ["-1.21 | -2.65 | 2.643 | –", "-0.93 | -2.03 | 1.434 | –", "-0.64 | -1.39 | 0.626 | (2.348)", "-0.33 | -0.72 | 0.155 | (1.806)", "0.00 | 0.00 | 0.000 | (1.290)", "0.25 | 0.55 | 0.084 | 0.787", "0.50 | 1.09 | 0.326 | 0.359", "0.75 | 1.64 | 0.719 | 0.091", "1.00 | 2.19 | 1.260 | 0.000", "1.31 | 2.87 | 2.136 | 0.140", "1.64 | 3.59 | 3.319 | 0.599", "1.99 | 4.34 | 4.800 | 1.398", "2.35 | 5.13 | 6.647 | 2.597"]}, "host_crystal": {"primitive_cell_Å": ["-4.7596 0.0000 0.0000", "2.3798 -4.1219 0.0000", "-2.3798 1.3740 4.3321"], "supercell_matrix": [[-2, -3, -1], [0, 2, -1], [3, 0, -1]], "nearest_image_Å": 12.7, "means_over_directions_in_r²SCAN": {"optical_permittivity": 3.1, "static_permittivity": 10.1, "mean_longitudinal_optical_phonon_meV": 108}, "masses_of_one_band_and_valley_in_HSE06": {"electron": {"density_of_states": 0.38, "harmonic_mean": 0.38}, "hole": {"density_of_states": 2.1, "harmonic_mean": 0.9}}}, "notes_on_the_results": {"notes_with_values_in_HSE06_unless_they_name_another_method": ["This Ga_Al–Cu_i(+1) lies 0.13 eV above the lowest that was found at that charge, which is no longer the defect as it's named. The level between the two charges' lowest states is at 6.56 eV from the valence band's edge."]}, "run_times": ["HSE06 relaxation and search for lower electronic states in our DFT code, 4 runs (191 atoms): 22 to 36 s each on one H100.", "HSE06 in our DFT code: both charges' relaxations, the points of both curves, and the searches for lower electronic states (191 atoms): 148 s on one H100.", "HSE06 relaxation of the perfect supercell, and band edges in the primitive cell, in our DFT code (190 atoms): 22 s on one H200.", "HSE06 electron–phonon couplings with the band edges in our DFT code (191 atoms): 139 s on one H100.", "DD-r²SCAN in our DFT code: both charges' relaxations, the points of both curves, and the searches for lower electronic states (191 atoms): 209 s on one H100.", "DD-r²SCAN relaxation of the perfect supercell, and band edges in the primitive cell, in our DFT code (190 atoms): 14 s on one H200.", "HISS in our DFT code: both charges' relaxations, the points of both curves, and the searches for lower electronic states (191 atoms): 194 s on one H100.", "HISS relaxation of the perfect supercell, and band edges in the primitive cell, in our DFT code (190 atoms): 28 s on one H200.", "r²SCAN in our DFT code: both charges' relaxations, the points of both curves, and the searches for lower electronic states (191 atoms): 756 s on 32 vCPUs (AMD EPYC 9755).", "r²SCAN relaxation of the perfect supercell, and band edges in the primitive cell, in our DFT code (190 atoms): 12 s on 32 vCPUs (AMD EPYC)."]}